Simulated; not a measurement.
{"formula": "Ba4PbTeBr2", "space_group": "P2/m", "property": "optical response and colour of a metal", "method": {"name": "r²SCAN+rVV10", "program": "dft", "known_error": "In our tests on 21 metals, its reflectance near 633 nm missed the measured one by 4 percentage points in the median, but by 19 to 28 in copper, TiN and AuAl₂, and in an earlier test by 38 in VN."}, "notes": ["The spectrum is that of independent particles, without local fields or spin–orbit coupling. The free electrons' damping isn't calculated, but taken as 0.1 eV. The transitions between bands are smeared by 0.1 eV, and their lifetimes, which would smooth peaks and dips, are left out.", "A reflectance is a flat surface's at normal incidence, and the colour is that of its mirror reflection in daylight. They and ε are means over polarisations. The film is free-standing and has that mean ε, and the sunlight is AM1.5G. The sphere is far smaller than the wavelength, and a value for a range is a mean over photon energy. The dip is the lowest clear local minimum from 390 to 750 nm, and its place is only rough."], "structure": {"cell": {"a": 8.172, "b": 4.995, "c": 8.688, "beta": 110.67}, "sites": [["Ba", "2m", 0.2423, 0, 0.7566], ["Ba", "2n", 0.243, 0.5, 0.2417], ["Pb", "1a", 0, 0, 0], ["Te", "1f", 0, 0.5, 0.5], ["Br", "1e", 0.5, 0.5, 0], ["Br", "1g", 0.5, 0, 0.5]], "relaxed_in": "r²SCAN+rVV10", "starting_structure": "a calculated one from the Alexandria database"}, "values": {"unscreened_plasma_energy_of_free_electrons_eV": null, "polarisation_of_plasmon_and_onset": "none, as they are those of the mean ε", "lowest_plasmon_eV": null, "interband_onset_eV": null, "reflectance_percent": {"450 nm": 19, "550 nm": 21, "633 nm": 23, "650 nm": 23}, "permittivity_at_633_nm": {"ε1": 5.0, "ε2": 4.6}, "dip_in_reflectance": {"wavelength_nm": 440, "reflectance_percent": 19}, "interband_ε2": {"0.5 eV": 4.6, "0.75 eV": 5.1, "1 eV": 6.3, "1.25 eV": 5.6, "1.5 eV": 5.3, "2 eV": 4.6, "3 eV": 3.6, "5 eV": 5.0}, "colour_CIELAB": {"L*": 54, "a*": 2, "b*": 4, "C*": 4}, "sunlight_absorbed_by_an_opaque_piece_percent": 76, "daylight_through_a_10_nm_film_percent": 64, "width_of_hyperbolic_range_eV": 0.0, "absorption_of_a_small_sphere_in_water_um2_per_um3": {"400 to 700 nm": 13, "700 to 1350 nm": 7.0}, "mean_interband_ε2_from_800_to_2500_nm": 5.5}, "ground_state": {"method": "r²SCAN+rVV10", "program": "dft", "energy_above_hull_meV_per_atom": 53, "magnetic_order": "none"}, "notes_on_the_results": {"notes": ["In this method it is a semimetal, whose few free carriers depend on how the Fermi level is smeared. Their plasma energy comes out about 0.8 eV (1.0 along b, 0.7 at 30° from a and 0.7 at 51° from c), which is too rough to count as a value, and the plasmon gets none either.", "Up to 8 eV, the mean ε₂ of the transitions between bands has local peaks of 6.4 at 1.0 eV, 5.4 at 4.4 eV and 4.9 at 6.3 eV. It is already over 1 at 0.3 eV, the lowest energy that is looked at, so no onset is given.", "At 633 nm, depending on the polarisation, the reflectance runs from 21 to 26%, a contrast of 5 points.", "The absorption of a small sphere of it in water has no strong, clear peak between 0.5 and 5 eV, but rises to 45 μm² per μm³ by 5 eV. The sphere's plasmon needs ε₁ near −3.5 and a small ε₂.", "From 6.40 eV to 7.92 eV, ε₁ is negative for one polarisation and positive for another, and that is the widest of several such stretches. But to count as hyperbolic it has to be larger in size than ε₂ in both, and no such range is 0.05 eV wide. Within that stretch it comes nearest at 6.92 eV, where ε is −0.83 + 3.2i along b and 0.82 + 2.7i nearly perpendicular to the bc plane.", "The remaining notes are on the crystal's structure and ground state.", "Spin–orbit coupling takes the ground state's density of states at the Fermi level from 0.22 to 0.28 per eV per atom."]}, "run_times": {"this_property": ["r²SCAN+rVV10 single point with independent-particle optics (8 atoms, 200 k-points, 100-point k-mesh for the optics, 150 bands, k·p interpolation between the k-points): 17 s on 16 vCPUs (AMD EPYC)."]}}